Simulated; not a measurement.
{"series": "on β-Si₃N₄(0001) with 6.0 NH₂ and 6.0 NH per nm²: a precursor of Al binds at N–H and loses OiPr as iPrOH", "what_changes": "the rest of the precursor", "about": "These values are gathered from the members' own records, and the series may have further members that aren't given here. A pair of members is compared in the methods that have both. The methods disagree on it if two put it in opposite orders, each by more than any stated margin, and it's otherwise too close to tell if one is within that margin. Signs are counted likewise. A percentage is null where the mean size is within the margin. Agreement between methods doesn't show that they're right.", "quantities": [{"quantity": "the barrier from the lowest earlier minimum on the surface to the saddle, in eV", "methods_and_checks": ["Plane-wave PAW DFT on slabs in VASP 6.6.1, with no zero-point terms. A learned potential proposed the structures, r²SCAN+rVV10 converged them, and any other method is a single point on those. This sort of step missed our check against measurements. Against 4 measured apparent activation energies, of silanes with silica's OH and of water with Al–CH₃, with zero-point terms added, r²SCAN+rVV10 was off by 0.27 eV on average (31% of their mean size), and too low in 2. On the same structures the error was 0.26 eV (30%) in HSE06-D3(BJ), 0.28 eV (33%) in rev-vdW-DF2, 0.48 eV (56%) in RPBE. Of 5 differences over 0.3 eV between those cases, r²SCAN+rVV10 had the right sign in 3, and was off by 0.45 eV (55%) on average. One reference was measured in supercritical CO₂, and one is our slope through two measured rates. No barrier of a metal precursor, or on a nitride, was checked. As a rough test of energies, one molecule's ligand exchanges in r²SCAN+rVV10 released this share of a whole cycle's measured heat, which includes the film's condensation: 72% for Al₂O₃. These checks, and any counts of repeated searches, are from calculations in our DFT code, another code. On our DFT code's structures for 81 cases, VASP's barriers and energies differed from that code's by a mean 0.016 eV in r²SCAN+rVV10 (1.4% of their mean size), by 0.009 eV or less in HSE06-D3(BJ) and RPBE (under 1%), and by 0.031 eV in rev-vdW-DF2 (3%). In the 38 quickest of 64 cases that were repeated whole, r²SCAN+rVV10's values differed by a median 0.013 eV (1%). But three of those searches ended with another path or site, and had values up to fourfold, or 1.5 eV, apart. RPBE has no dispersion term, so can put a state that dispersion binds, as it does a large adsorbed molecule, far too high. The methods' agreement is therefore also counted without it. A value “on a cluster” is a hybrid's on the slab, corrected to the named method on a cluster that is cut from it, and so isn't independent of that hybrid's."], "members": [{"member": "Al(OiPr)₃ monomer", "note": "Its own record lists a doubt. Its largest rise ends at a product far above its lowest.", "r²SCAN+rVV10": 1.16, "HSE06-D3(BJ)": 1.18, "rev-vdW-DF2": 1.1, "RPBE": 1.17, "ωB97M-V on a cluster": 1.27}, {"member": "AlMe₂(OiPr) monomer", "r²SCAN+rVV10": 1.12, "HSE06-D3(BJ)": 1.09, "rev-vdW-DF2": 1.02, "RPBE": 0.94, "ωB97M-V on a cluster": 1.18}], "agreement": {"margin": 0.03, "all methods but RPBE and ωB97M-V on a cluster": {"on_each_member's_sign": {"agree": 2, "disagree": 0}, "on_each_pair's_order": {"agree": 1, "disagree": 0}}, "all methods": {"on_each_member's_sign": {"agree": 2, "disagree": 0}, "on_each_pair's_order": {"agree": 1, "disagree": 0}}, "HSE06-D3(BJ) against r²SCAN+rVV10": {"on_each_member's_sign": {"agree": 2, "disagree": 0}, "on_each_pair's_order": {"agree": 1, "disagree": 0}, "mean_difference": -0.005, "mean_absolute_difference_as_percent_of_the_mean_size": 2.2, "mean_absolute_difference_in_changes_between_members_as_percent_of_their_mean_size": 125.0}, "rev-vdW-DF2 against r²SCAN+rVV10": {"on_each_member's_sign": {"agree": 2, "disagree": 0}, "on_each_pair's_order": {"agree": 1, "disagree": 0}, "mean_difference": -0.08, "mean_absolute_difference_as_percent_of_the_mean_size": 7.0, "mean_absolute_difference_in_changes_between_members_as_percent_of_their_mean_size": 100.0}, "RPBE against r²SCAN+rVV10": {"on_each_member's_sign": {"agree": 2, "disagree": 0}, "on_each_pair's_order": {"agree": 1, "disagree": 0}, "mean_difference": -0.085, "mean_absolute_difference_as_percent_of_the_mean_size": 8.3, "mean_absolute_difference_in_changes_between_members_as_percent_of_their_mean_size": 475.0}, "ωB97M-V on a cluster against r²SCAN+rVV10": {"on_each_member's_sign": {"agree": 2, "disagree": 0}, "on_each_pair's_order": {"agree": 1, "disagree": 0}, "mean_difference": 0.085, "mean_absolute_difference_as_percent_of_the_mean_size": 7.5, "mean_absolute_difference_in_changes_between_members_as_percent_of_their_mean_size": 125.0}}}, {"quantity": "the largest rise on the whole way from the reactants to the products, any desorption included, in eV", "methods_and_checks": ["Plane-wave PAW DFT on slabs in VASP 6.6.1, with no zero-point terms. A learned potential proposed the structures, r²SCAN+rVV10 converged them, and any other method is a single point on those. This sort of step missed our check against measurements. Against 4 measured apparent activation energies, of silanes with silica's OH and of water with Al–CH₃, with zero-point terms added, r²SCAN+rVV10 was off by 0.27 eV on average (31% of their mean size), and too low in 2. On the same structures the error was 0.26 eV (30%) in HSE06-D3(BJ), 0.28 eV (33%) in rev-vdW-DF2, 0.48 eV (56%) in RPBE. Of 5 differences over 0.3 eV between those cases, r²SCAN+rVV10 had the right sign in 3, and was off by 0.45 eV (55%) on average. One reference was measured in supercritical CO₂, and one is our slope through two measured rates. No barrier of a metal precursor, or on a nitride, was checked. As a rough test of energies, one molecule's ligand exchanges in r²SCAN+rVV10 released this share of a whole cycle's measured heat, which includes the film's condensation: 72% for Al₂O₃. These checks, and any counts of repeated searches, are from calculations in our DFT code, another code. On our DFT code's structures for 81 cases, VASP's barriers and energies differed from that code's by a mean 0.016 eV in r²SCAN+rVV10 (1.4% of their mean size), by 0.009 eV or less in HSE06-D3(BJ) and RPBE (under 1%), and by 0.031 eV in rev-vdW-DF2 (3%). In the 38 quickest of 64 cases that were repeated whole, r²SCAN+rVV10's values differed by a median 0.013 eV (1%). But three of those searches ended with another path or site, and had values up to fourfold, or 1.5 eV, apart. RPBE has no dispersion term, so can put a state that dispersion binds, as it does a large adsorbed molecule, far too high. The methods' agreement is therefore also counted without it. A value “on a cluster” is a hybrid's on the slab, corrected to the named method on a cluster that is cut from it, and so isn't independent of that hybrid's."], "members": [{"member": "Al(OiPr)₃ monomer", "note": "Its own record lists a doubt. Its largest rise ends at a product far above its lowest.", "r²SCAN+rVV10": 2.35, "HSE06-D3(BJ)": 2.24, "rev-vdW-DF2": 2.14, "RPBE": 1.17, "ωB97M-V on a cluster": 2.27}, {"member": "AlMe₂(OiPr) monomer", "r²SCAN+rVV10": 2.11, "HSE06-D3(BJ)": 1.97, "rev-vdW-DF2": 1.88, "RPBE": 0.97, "ωB97M-V on a cluster": 1.98}], "agreement": {"margin": 0.03, "all methods but RPBE and ωB97M-V on a cluster": {"on_each_member's_sign": {"agree": 2, "disagree": 0}, "on_each_pair's_order": {"agree": 1, "disagree": 0}}, "all methods": {"on_each_member's_sign": {"agree": 2, "disagree": 0}, "on_each_pair's_order": {"agree": 1, "disagree": 0}}, "HSE06-D3(BJ) against r²SCAN+rVV10": {"on_each_member's_sign": {"agree": 2, "disagree": 0}, "on_each_pair's_order": {"agree": 1, "disagree": 0}, "mean_difference": -0.125, "mean_absolute_difference_as_percent_of_the_mean_size": 5.6, "mean_absolute_difference_in_changes_between_members_as_percent_of_their_mean_size": 12.5}, "rev-vdW-DF2 against r²SCAN+rVV10": {"on_each_member's_sign": {"agree": 2, "disagree": 0}, "on_each_pair's_order": {"agree": 1, "disagree": 0}, "mean_difference": -0.22, "mean_absolute_difference_as_percent_of_the_mean_size": 9.9, "mean_absolute_difference_in_changes_between_members_as_percent_of_their_mean_size": 8.3}, "RPBE against r²SCAN+rVV10": {"on_each_member's_sign": {"agree": 2, "disagree": 0}, "on_each_pair's_order": {"agree": 1, "disagree": 0}, "mean_difference": -1.16, "mean_absolute_difference_as_percent_of_the_mean_size": 52.0, "mean_absolute_difference_in_changes_between_members_as_percent_of_their_mean_size": 16.7}, "ωB97M-V on a cluster against r²SCAN+rVV10": {"on_each_member's_sign": {"agree": 2, "disagree": 0}, "on_each_pair's_order": {"agree": 1, "disagree": 0}, "mean_difference": -0.105, "mean_absolute_difference_as_percent_of_the_mean_size": 4.7, "mean_absolute_difference_in_changes_between_members_as_percent_of_their_mean_size": 20.8}}}, {"quantity": "the saddle's energy from the gas, in eV", "methods_and_checks": ["Plane-wave PAW DFT on slabs in VASP 6.6.1, with no zero-point terms. A learned potential proposed the structures, r²SCAN+rVV10 converged them, and any other method is a single point on those. This sort of step missed our check against measurements. Against 4 measured apparent activation energies, of silanes with silica's OH and of water with Al–CH₃, with zero-point terms added, r²SCAN+rVV10 was off by 0.27 eV on average (31% of their mean size), and too low in 2. On the same structures the error was 0.26 eV (30%) in HSE06-D3(BJ), 0.28 eV (33%) in rev-vdW-DF2, 0.48 eV (56%) in RPBE. Of 5 differences over 0.3 eV between those cases, r²SCAN+rVV10 had the right sign in 3, and was off by 0.45 eV (55%) on average. One reference was measured in supercritical CO₂, and one is our slope through two measured rates. No barrier of a metal precursor, or on a nitride, was checked. As a rough test of energies, one molecule's ligand exchanges in r²SCAN+rVV10 released this share of a whole cycle's measured heat, which includes the film's condensation: 72% for Al₂O₃. These checks, and any counts of repeated searches, are from calculations in our DFT code, another code. On our DFT code's structures for 81 cases, VASP's barriers and energies differed from that code's by a mean 0.016 eV in r²SCAN+rVV10 (1.4% of their mean size), by 0.009 eV or less in HSE06-D3(BJ) and RPBE (under 1%), and by 0.031 eV in rev-vdW-DF2 (3%). In the 38 quickest of 64 cases that were repeated whole, r²SCAN+rVV10's values differed by a median 0.013 eV (1%). But three of those searches ended with another path or site, and had values up to fourfold, or 1.5 eV, apart. RPBE has no dispersion term, so can put a state that dispersion binds, as it does a large adsorbed molecule, far too high. The methods' agreement is therefore also counted without it. A value “on a cluster” is a hybrid's on the slab, corrected to the named method on a cluster that is cut from it, and so isn't independent of that hybrid's."], "members": [{"member": "Al(OiPr)₃ monomer", "note": "Its own record lists a doubt. Its largest rise ends at a product far above its lowest.", "r²SCAN+rVV10": -1.22, "HSE06-D3(BJ)": -1.23, "rev-vdW-DF2": -1.04, "RPBE": 0.61, "ωB97M-V on a cluster": -1.12}, {"member": "AlMe₂(OiPr) monomer", "r²SCAN+rVV10": -0.76, "HSE06-D3(BJ)": -0.8, "rev-vdW-DF2": -0.62, "RPBE": 0.53, "ωB97M-V on a cluster": -0.68}], "agreement": {"margin": 0.03, "all methods but RPBE and ωB97M-V on a cluster": {"on_each_member's_sign": {"agree": 2, "disagree": 0}, "on_each_pair's_order": {"agree": 1, "disagree": 0}}, "all methods": {"on_each_member's_sign": {"agree": 0, "disagree": 2}, "on_each_pair's_order": {"agree": 0, "disagree": 1}}, "HSE06-D3(BJ) against r²SCAN+rVV10": {"on_each_member's_sign": {"agree": 2, "disagree": 0}, "on_each_pair's_order": {"agree": 1, "disagree": 0}, "mean_difference": -0.025, "mean_absolute_difference_as_percent_of_the_mean_size": 2.5, "mean_absolute_difference_in_changes_between_members_as_percent_of_their_mean_size": 6.5}, "rev-vdW-DF2 against r²SCAN+rVV10": {"on_each_member's_sign": {"agree": 2, "disagree": 0}, "on_each_pair's_order": {"agree": 1, "disagree": 0}, "mean_difference": 0.16, "mean_absolute_difference_as_percent_of_the_mean_size": 16.2, "mean_absolute_difference_in_changes_between_members_as_percent_of_their_mean_size": 8.7}, "RPBE against r²SCAN+rVV10": {"on_each_member's_sign": {"agree": 0, "disagree": 2}, "on_each_pair's_order": {"agree": 0, "disagree": 1}, "mean_difference": 1.56, "mean_absolute_difference_as_percent_of_the_mean_size": 157.6, "mean_absolute_difference_in_changes_between_members_as_percent_of_their_mean_size": 117.4}, "ωB97M-V on a cluster against r²SCAN+rVV10": {"on_each_member's_sign": {"agree": 2, "disagree": 0}, "on_each_pair's_order": {"agree": 1, "disagree": 0}, "mean_difference": 0.09, "mean_absolute_difference_as_percent_of_the_mean_size": 9.1, "mean_absolute_difference_in_changes_between_members_as_percent_of_their_mean_size": 4.3}}}, {"quantity": "the adsorption energy, in eV", "methods_and_checks": ["Plane-wave PAW DFT on slabs in VASP 6.6.1, with no zero-point terms. A learned potential proposed the structures, r²SCAN+rVV10 converged them, and any other method is a single point on those. This sort of step missed our check against measurements. Against 4 measured apparent activation energies, of silanes with silica's OH and of water with Al–CH₃, with zero-point terms added, r²SCAN+rVV10 was off by 0.27 eV on average (31% of their mean size), and too low in 2. On the same structures the error was 0.26 eV (30%) in HSE06-D3(BJ), 0.28 eV (33%) in rev-vdW-DF2, 0.48 eV (56%) in RPBE. Of 5 differences over 0.3 eV between those cases, r²SCAN+rVV10 had the right sign in 3, and was off by 0.45 eV (55%) on average. One reference was measured in supercritical CO₂, and one is our slope through two measured rates. No barrier of a metal precursor, or on a nitride, was checked. As a rough test of energies, one molecule's ligand exchanges in r²SCAN+rVV10 released this share of a whole cycle's measured heat, which includes the film's condensation: 72% for Al₂O₃. These checks, and any counts of repeated searches, are from calculations in our DFT code, another code. On our DFT code's structures for 81 cases, VASP's barriers and energies differed from that code's by a mean 0.016 eV in r²SCAN+rVV10 (1.4% of their mean size), by 0.009 eV or less in HSE06-D3(BJ) and RPBE (under 1%), and by 0.031 eV in rev-vdW-DF2 (3%). In the 38 quickest of 64 cases that were repeated whole, r²SCAN+rVV10's values differed by a median 0.013 eV (1%). But three of those searches ended with another path or site, and had values up to fourfold, or 1.5 eV, apart. RPBE has no dispersion term, so can put a state that dispersion binds, as it does a large adsorbed molecule, far too high. The methods' agreement is therefore also counted without it. A value “on a cluster” is a hybrid's on the slab, corrected to the named method on a cluster that is cut from it, and so isn't independent of that hybrid's."], "members": [{"member": "Al(OiPr)₃ monomer", "note": "Its own record lists a doubt. Its largest rise ends at a product far above its lowest.", "r²SCAN+rVV10": -2.38, "HSE06-D3(BJ)": -2.42, "rev-vdW-DF2": -2.13, "RPBE": -0.56, "ωB97M-V on a cluster": -2.4}, {"member": "AlMe₂(OiPr) monomer", "r²SCAN+rVV10": -1.87, "HSE06-D3(BJ)": -1.89, "rev-vdW-DF2": -1.64, "RPBE": -0.41, "ωB97M-V on a cluster": -1.86}], "agreement": {"margin": 0.03, "all methods but RPBE and ωB97M-V on a cluster": {"on_each_member's_sign": {"agree": 2, "disagree": 0}, "on_each_pair's_order": {"agree": 1, "disagree": 0}}, "all methods": {"on_each_member's_sign": {"agree": 2, "disagree": 0}, "on_each_pair's_order": {"agree": 1, "disagree": 0}}, "HSE06-D3(BJ) against r²SCAN+rVV10": {"on_each_member's_sign": {"agree": 2, "disagree": 0}, "on_each_pair's_order": {"agree": 1, "disagree": 0}, "mean_difference": -0.03, "mean_absolute_difference_as_percent_of_the_mean_size": 1.4, "mean_absolute_difference_in_changes_between_members_as_percent_of_their_mean_size": 3.9}, "rev-vdW-DF2 against r²SCAN+rVV10": {"on_each_member's_sign": {"agree": 2, "disagree": 0}, "on_each_pair's_order": {"agree": 1, "disagree": 0}, "mean_difference": 0.24, "mean_absolute_difference_as_percent_of_the_mean_size": 11.3, "mean_absolute_difference_in_changes_between_members_as_percent_of_their_mean_size": 3.9}, "RPBE against r²SCAN+rVV10": {"on_each_member's_sign": {"agree": 2, "disagree": 0}, "on_each_pair's_order": {"agree": 1, "disagree": 0}, "mean_difference": 1.64, "mean_absolute_difference_as_percent_of_the_mean_size": 77.2, "mean_absolute_difference_in_changes_between_members_as_percent_of_their_mean_size": 70.6}, "ωB97M-V on a cluster against r²SCAN+rVV10": {"on_each_member's_sign": {"agree": 2, "disagree": 0}, "on_each_pair's_order": {"agree": 1, "disagree": 0}, "mean_difference": -0.005, "mean_absolute_difference_as_percent_of_the_mean_size": 0.7, "mean_absolute_difference_in_changes_between_members_as_percent_of_their_mean_size": 5.9}}}, {"quantity": "the reaction energy, in eV", "methods_and_checks": ["Plane-wave PAW DFT on slabs in VASP 6.6.1, with no zero-point terms. A learned potential proposed the structures, r²SCAN+rVV10 converged them, and any other method is a single point on those. This sort of step missed our check against measurements. Against 4 measured apparent activation energies, of silanes with silica's OH and of water with Al–CH₃, with zero-point terms added, r²SCAN+rVV10 was off by 0.27 eV on average (31% of their mean size), and too low in 2. On the same structures the error was 0.26 eV (30%) in HSE06-D3(BJ), 0.28 eV (33%) in rev-vdW-DF2, 0.48 eV (56%) in RPBE. Of 5 differences over 0.3 eV between those cases, r²SCAN+rVV10 had the right sign in 3, and was off by 0.45 eV (55%) on average. One reference was measured in supercritical CO₂, and one is our slope through two measured rates. No barrier of a metal precursor, or on a nitride, was checked. As a rough test of energies, one molecule's ligand exchanges in r²SCAN+rVV10 released this share of a whole cycle's measured heat, which includes the film's condensation: 72% for Al₂O₃. These checks, and any counts of repeated searches, are from calculations in our DFT code, another code. On our DFT code's structures for 81 cases, VASP's barriers and energies differed from that code's by a mean 0.016 eV in r²SCAN+rVV10 (1.4% of their mean size), by 0.009 eV or less in HSE06-D3(BJ) and RPBE (under 1%), and by 0.031 eV in rev-vdW-DF2 (3%). In the 38 quickest of 64 cases that were repeated whole, r²SCAN+rVV10's values differed by a median 0.013 eV (1%). But three of those searches ended with another path or site, and had values up to fourfold, or 1.5 eV, apart. RPBE has no dispersion term, so can put a state that dispersion binds, as it does a large adsorbed molecule, far too high. The methods' agreement is therefore also counted without it. A value “on a cluster” is a hybrid's on the slab, corrected to the named method on a cluster that is cut from it, and so isn't independent of that hybrid's."], "members": [{"member": "Al(OiPr)₃ monomer", "note": "Its own record lists a doubt. Its largest rise ends at a product far above its lowest.", "r²SCAN+rVV10": -1.23, "HSE06-D3(BJ)": -1.34, "rev-vdW-DF2": -1.07, "RPBE": 0.36}, {"member": "AlMe₂(OiPr) monomer", "note": "In RPBE another of its products lies lower.", "r²SCAN+rVV10": -0.22, "HSE06-D3(BJ)": -0.35, "rev-vdW-DF2": -0.08, "RPBE": 0.76}], "agreement": {"margin": 0.03, "all methods but RPBE": {"on_each_member's_sign": {"agree": 2, "disagree": 0}, "on_each_pair's_order": {"agree": 1, "disagree": 0}}, "all methods": {"on_each_member's_sign": {"agree": 0, "disagree": 2}, "on_each_pair's_order": {"agree": 1, "disagree": 0}}, "HSE06-D3(BJ) against r²SCAN+rVV10": {"on_each_member's_sign": {"agree": 2, "disagree": 0}, "on_each_pair's_order": {"agree": 1, "disagree": 0}, "mean_difference": -0.12, "mean_absolute_difference_as_percent_of_the_mean_size": 16.6, "mean_absolute_difference_in_changes_between_members_as_percent_of_their_mean_size": 2.0}, "rev-vdW-DF2 against r²SCAN+rVV10": {"on_each_member's_sign": {"agree": 2, "disagree": 0}, "on_each_pair's_order": {"agree": 1, "disagree": 0}, "mean_difference": 0.15, "mean_absolute_difference_as_percent_of_the_mean_size": 20.7, "mean_absolute_difference_in_changes_between_members_as_percent_of_their_mean_size": 2.0}, "RPBE against r²SCAN+rVV10": {"on_each_member's_sign": {"agree": 0, "disagree": 2}, "on_each_pair's_order": {"agree": 1, "disagree": 0}, "mean_difference": 1.28, "mean_absolute_difference_as_percent_of_the_mean_size": 177.2, "mean_absolute_difference_in_changes_between_members_as_percent_of_their_mean_size": 60.4}}}]}